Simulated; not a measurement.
{"series": "A molecule breaks one of a surface atom's bonds (the etchant: HF; the proton's relay: none; the surface: Si₀.₅Ge₀.₅(100)-(2×1), with one H on each dimer atom; the site: 5; the bond: to *Ge (a back bond); the atom's bonds to the solid: 3)", "what_changes": "the atom's end groups", "about": "These values are gathered from the members' own records, and the series may have further members that aren't given here. A pair of members is compared in the methods that have both. The methods disagree on it if two put it in opposite orders, each by more than any stated margin, and it's otherwise too close to tell if one is within that margin. Signs are counted likewise. A percentage is null where the mean size is within the margin. Agreement between methods doesn't show that they're right.", "quantities": [{"quantity": "the barrier from the lowest earlier minimum on the surface to the saddle, in eV", "methods_and_checks": ["Plane-wave PAW DFT on slabs in VASP 6.6.1, with no zero-point terms. A learned potential proposed the structures, r²SCAN+rVV10 converged them, and any other method is a single point on those. Where 17 saddles from the same search were set against experiments, mostly for small molecules on silicon and metals, r²SCAN+rVV10's energy from the gas was off by 0.38 eV on average (70% of their mean size), and too low in 16. Against seven measured activation energies of eliminations from silanes, halodisilanes and germanes in the gas, r²SCAN+rVV10 with zero-point terms was off by 0.18 eV on average (8%), and missed our mark on the changes between like reactions (0.28 eV off, or about 100% of their mean size). On those molecules ωB97M-V (7%) and CCSD(T) (5%) met our marks. The highest step of one atom's removal didn't predict the measured activation energies of eight whole etches of Si and SiO₂, and missed our mark. Three of those, all by halogens or their atoms, had a stage for which no path to a stable product was found, and the other five were off by 0.8 eV on average (about 80%). These checks, and any counts of repeated searches, are from calculations in our DFT code, another code. The quickest 26 of 28 steps that were searched afresh in both codes had the same sort of outcome, though in one a search found only a part of the path. Their r²SCAN+rVV10 barriers and other energies differed by a mean 0.018 eV (under 2%), and by at most 0.05 eV but for two reaction energies (0.13 and 0.28 eV), whose searches probably found different products. The other 2 weren't compared. RPBE has no dispersion term, so can put a state that dispersion binds, as it does a large adsorbed molecule, far too high. The methods' agreement is therefore also counted without it. A value “on a cluster” is a hybrid's on the slab, corrected to the named method on a cluster that is cut from it, and so isn't independent of that hybrid's."], "members": [{"member": "F", "note": "Its own record lists a doubt.", "r²SCAN+rVV10": 1.75, "HSE06-D3(BJ)": 1.93, "rev-vdW-DF2": 1.69, "RPBE": 1.78, "ωB97M-V on a cluster": 1.99}, {"member": "H", "note": "Its own record lists a doubt.", "r²SCAN+rVV10": 1.75, "HSE06-D3(BJ)": 1.9, "rev-vdW-DF2": 1.64, "RPBE": 1.73, "ωB97M-V on a cluster": 1.94}], "agreement": {"margin": 0.03, "all methods but RPBE and ωB97M-V on a cluster": {"on_each_member's_sign": {"agree": 2, "disagree": 0}, "on_each_pair's_order": {"agree": 0, "disagree": 0, "too_close_to_tell": 1}}, "all methods": {"on_each_member's_sign": {"agree": 2, "disagree": 0}, "on_each_pair's_order": {"agree": 0, "disagree": 0, "too_close_to_tell": 1}}, "HSE06-D3(BJ) against r²SCAN+rVV10": {"on_each_member's_sign": {"agree": 2, "disagree": 0}, "on_each_pair's_order": {"agree": 0, "disagree": 0, "too_close_to_tell": 1}, "mean_difference": 0.165, "mean_absolute_difference_as_percent_of_the_mean_size": 9.4, "mean_absolute_difference_in_changes_between_members_as_percent_of_their_mean_size": null}, "rev-vdW-DF2 against r²SCAN+rVV10": {"on_each_member's_sign": {"agree": 2, "disagree": 0}, "on_each_pair's_order": {"agree": 0, "disagree": 0, "too_close_to_tell": 1}, "mean_difference": -0.085, "mean_absolute_difference_as_percent_of_the_mean_size": 4.9, "mean_absolute_difference_in_changes_between_members_as_percent_of_their_mean_size": null}, "RPBE against r²SCAN+rVV10": {"on_each_member's_sign": {"agree": 2, "disagree": 0}, "on_each_pair's_order": {"agree": 0, "disagree": 0, "too_close_to_tell": 1}, "mean_difference": 0.005, "mean_absolute_difference_as_percent_of_the_mean_size": 1.4, "mean_absolute_difference_in_changes_between_members_as_percent_of_their_mean_size": null}, "ωB97M-V on a cluster against r²SCAN+rVV10": {"on_each_member's_sign": {"agree": 2, "disagree": 0}, "on_each_pair's_order": {"agree": 0, "disagree": 0, "too_close_to_tell": 1}, "mean_difference": 0.215, "mean_absolute_difference_as_percent_of_the_mean_size": 12.3, "mean_absolute_difference_in_changes_between_members_as_percent_of_their_mean_size": null}}}, {"quantity": "the largest rise on the whole way from the reactants to the products, any desorption included, in eV", "methods_and_checks": ["Plane-wave PAW DFT on slabs in VASP 6.6.1, with no zero-point terms. A learned potential proposed the structures, r²SCAN+rVV10 converged them, and any other method is a single point on those. Where 17 saddles from the same search were set against experiments, mostly for small molecules on silicon and metals, r²SCAN+rVV10's energy from the gas was off by 0.38 eV on average (70% of their mean size), and too low in 16. Against seven measured activation energies of eliminations from silanes, halodisilanes and germanes in the gas, r²SCAN+rVV10 with zero-point terms was off by 0.18 eV on average (8%), and missed our mark on the changes between like reactions (0.28 eV off, or about 100% of their mean size). On those molecules ωB97M-V (7%) and CCSD(T) (5%) met our marks. The highest step of one atom's removal didn't predict the measured activation energies of eight whole etches of Si and SiO₂, and missed our mark. Three of those, all by halogens or their atoms, had a stage for which no path to a stable product was found, and the other five were off by 0.8 eV on average (about 80%). These checks, and any counts of repeated searches, are from calculations in our DFT code, another code. The quickest 26 of 28 steps that were searched afresh in both codes had the same sort of outcome, though in one a search found only a part of the path. Their r²SCAN+rVV10 barriers and other energies differed by a mean 0.018 eV (under 2%), and by at most 0.05 eV but for two reaction energies (0.13 and 0.28 eV), whose searches probably found different products. The other 2 weren't compared. RPBE has no dispersion term, so can put a state that dispersion binds, as it does a large adsorbed molecule, far too high. The methods' agreement is therefore also counted without it. A value “on a cluster” is a hybrid's on the slab, corrected to the named method on a cluster that is cut from it, and so isn't independent of that hybrid's."], "members": [{"member": "F", "note": "Its own record lists a doubt.", "r²SCAN+rVV10": 1.75, "HSE06-D3(BJ)": 1.93, "rev-vdW-DF2": 1.69, "RPBE": 1.78, "ωB97M-V on a cluster": 1.99}, {"member": "H", "note": "Its own record lists a doubt.", "r²SCAN+rVV10": 1.75, "HSE06-D3(BJ)": 1.9, "rev-vdW-DF2": 1.64, "RPBE": 1.73, "ωB97M-V on a cluster": 1.94}], "agreement": {"margin": 0.03, "all methods but RPBE and ωB97M-V on a cluster": {"on_each_member's_sign": {"agree": 2, "disagree": 0}, "on_each_pair's_order": {"agree": 0, "disagree": 0, "too_close_to_tell": 1}}, "all methods": {"on_each_member's_sign": {"agree": 2, "disagree": 0}, "on_each_pair's_order": {"agree": 0, "disagree": 0, "too_close_to_tell": 1}}, "HSE06-D3(BJ) against r²SCAN+rVV10": {"on_each_member's_sign": {"agree": 2, "disagree": 0}, "on_each_pair's_order": {"agree": 0, "disagree": 0, "too_close_to_tell": 1}, "mean_difference": 0.165, "mean_absolute_difference_as_percent_of_the_mean_size": 9.4, "mean_absolute_difference_in_changes_between_members_as_percent_of_their_mean_size": null}, "rev-vdW-DF2 against r²SCAN+rVV10": {"on_each_member's_sign": {"agree": 2, "disagree": 0}, "on_each_pair's_order": {"agree": 0, "disagree": 0, "too_close_to_tell": 1}, "mean_difference": -0.085, "mean_absolute_difference_as_percent_of_the_mean_size": 4.9, "mean_absolute_difference_in_changes_between_members_as_percent_of_their_mean_size": null}, "RPBE against r²SCAN+rVV10": {"on_each_member's_sign": {"agree": 2, "disagree": 0}, "on_each_pair's_order": {"agree": 0, "disagree": 0, "too_close_to_tell": 1}, "mean_difference": 0.005, "mean_absolute_difference_as_percent_of_the_mean_size": 1.4, "mean_absolute_difference_in_changes_between_members_as_percent_of_their_mean_size": null}, "ωB97M-V on a cluster against r²SCAN+rVV10": {"on_each_member's_sign": {"agree": 2, "disagree": 0}, "on_each_pair's_order": {"agree": 0, "disagree": 0, "too_close_to_tell": 1}, "mean_difference": 0.215, "mean_absolute_difference_as_percent_of_the_mean_size": 12.3, "mean_absolute_difference_in_changes_between_members_as_percent_of_their_mean_size": null}}}, {"quantity": "the saddle's energy from the gas, in eV", "methods_and_checks": ["Plane-wave PAW DFT on slabs in VASP 6.6.1, with no zero-point terms. A learned potential proposed the structures, r²SCAN+rVV10 converged them, and any other method is a single point on those. Where 17 saddles from the same search were set against experiments, mostly for small molecules on silicon and metals, r²SCAN+rVV10's energy from the gas was off by 0.38 eV on average (70% of their mean size), and too low in 16. Against seven measured activation energies of eliminations from silanes, halodisilanes and germanes in the gas, r²SCAN+rVV10 with zero-point terms was off by 0.18 eV on average (8%), and missed our mark on the changes between like reactions (0.28 eV off, or about 100% of their mean size). On those molecules ωB97M-V (7%) and CCSD(T) (5%) met our marks. The highest step of one atom's removal didn't predict the measured activation energies of eight whole etches of Si and SiO₂, and missed our mark. Three of those, all by halogens or their atoms, had a stage for which no path to a stable product was found, and the other five were off by 0.8 eV on average (about 80%). These checks, and any counts of repeated searches, are from calculations in our DFT code, another code. The quickest 26 of 28 steps that were searched afresh in both codes had the same sort of outcome, though in one a search found only a part of the path. Their r²SCAN+rVV10 barriers and other energies differed by a mean 0.018 eV (under 2%), and by at most 0.05 eV but for two reaction energies (0.13 and 0.28 eV), whose searches probably found different products. The other 2 weren't compared. RPBE has no dispersion term, so can put a state that dispersion binds, as it does a large adsorbed molecule, far too high. The methods' agreement is therefore also counted without it. A value “on a cluster” is a hybrid's on the slab, corrected to the named method on a cluster that is cut from it, and so isn't independent of that hybrid's."], "members": [{"member": "F", "note": "Its own record lists a doubt.", "r²SCAN+rVV10": 1.2, "HSE06-D3(BJ)": 1.45, "rev-vdW-DF2": 1.19, "RPBE": 1.58, "ωB97M-V on a cluster": 1.48}, {"member": "H", "note": "Its own record lists a doubt.", "r²SCAN+rVV10": 1.52, "HSE06-D3(BJ)": 1.71, "rev-vdW-DF2": 1.44, "RPBE": 1.75, "ωB97M-V on a cluster": 1.75}], "agreement": {"margin": 0.03, "all methods but RPBE and ωB97M-V on a cluster": {"on_each_member's_sign": {"agree": 2, "disagree": 0}, "on_each_pair's_order": {"agree": 1, "disagree": 0}}, "all methods": {"on_each_member's_sign": {"agree": 2, "disagree": 0}, "on_each_pair's_order": {"agree": 1, "disagree": 0}}, "HSE06-D3(BJ) against r²SCAN+rVV10": {"on_each_member's_sign": {"agree": 2, "disagree": 0}, "on_each_pair's_order": {"agree": 1, "disagree": 0}, "mean_difference": 0.22, "mean_absolute_difference_as_percent_of_the_mean_size": 16.2, "mean_absolute_difference_in_changes_between_members_as_percent_of_their_mean_size": 18.8}, "rev-vdW-DF2 against r²SCAN+rVV10": {"on_each_member's_sign": {"agree": 2, "disagree": 0}, "on_each_pair's_order": {"agree": 1, "disagree": 0}, "mean_difference": -0.045, "mean_absolute_difference_as_percent_of_the_mean_size": 3.3, "mean_absolute_difference_in_changes_between_members_as_percent_of_their_mean_size": 21.9}, "RPBE against r²SCAN+rVV10": {"on_each_member's_sign": {"agree": 2, "disagree": 0}, "on_each_pair's_order": {"agree": 1, "disagree": 0}, "mean_difference": 0.305, "mean_absolute_difference_as_percent_of_the_mean_size": 22.4, "mean_absolute_difference_in_changes_between_members_as_percent_of_their_mean_size": 46.9}, "ωB97M-V on a cluster against r²SCAN+rVV10": {"on_each_member's_sign": {"agree": 2, "disagree": 0}, "on_each_pair's_order": {"agree": 1, "disagree": 0}, "mean_difference": 0.255, "mean_absolute_difference_as_percent_of_the_mean_size": 18.8, "mean_absolute_difference_in_changes_between_members_as_percent_of_their_mean_size": 15.6}}}, {"quantity": "the adsorption energy, in eV", "methods_and_checks": ["Plane-wave PAW DFT on slabs in VASP 6.6.1, with no zero-point terms. A learned potential proposed the structures, r²SCAN+rVV10 converged them, and any other method is a single point on those. Where 17 saddles from the same search were set against experiments, mostly for small molecules on silicon and metals, r²SCAN+rVV10's energy from the gas was off by 0.38 eV on average (70% of their mean size), and too low in 16. Against seven measured activation energies of eliminations from silanes, halodisilanes and germanes in the gas, r²SCAN+rVV10 with zero-point terms was off by 0.18 eV on average (8%), and missed our mark on the changes between like reactions (0.28 eV off, or about 100% of their mean size). On those molecules ωB97M-V (7%) and CCSD(T) (5%) met our marks. The highest step of one atom's removal didn't predict the measured activation energies of eight whole etches of Si and SiO₂, and missed our mark. Three of those, all by halogens or their atoms, had a stage for which no path to a stable product was found, and the other five were off by 0.8 eV on average (about 80%). These checks, and any counts of repeated searches, are from calculations in our DFT code, another code. The quickest 26 of 28 steps that were searched afresh in both codes had the same sort of outcome, though in one a search found only a part of the path. Their r²SCAN+rVV10 barriers and other energies differed by a mean 0.018 eV (under 2%), and by at most 0.05 eV but for two reaction energies (0.13 and 0.28 eV), whose searches probably found different products. The other 2 weren't compared. RPBE has no dispersion term, so can put a state that dispersion binds, as it does a large adsorbed molecule, far too high. The methods' agreement is therefore also counted without it. A value “on a cluster” is a hybrid's on the slab, corrected to the named method on a cluster that is cut from it, and so isn't independent of that hybrid's."], "members": [{"member": "F", "note": "Its own record lists a doubt.", "r²SCAN+rVV10": -0.56, "HSE06-D3(BJ)": -0.48, "rev-vdW-DF2": -0.51, "RPBE": -0.21, "ωB97M-V on a cluster": -0.51}, {"member": "H", "note": "Its own record lists a doubt.", "r²SCAN+rVV10": -0.23, "HSE06-D3(BJ)": -0.19, "rev-vdW-DF2": -0.2, "RPBE": 0.02, "ωB97M-V on a cluster": -0.18}], "agreement": {"margin": 0.03, "all methods but RPBE and ωB97M-V on a cluster": {"on_each_member's_sign": {"agree": 2, "disagree": 0}, "on_each_pair's_order": {"agree": 1, "disagree": 0}}, "all methods": {"on_each_member's_sign": {"agree": 1, "disagree": 0, "too_close_to_tell": 1}, "on_each_pair's_order": {"agree": 1, "disagree": 0}}, "HSE06-D3(BJ) against r²SCAN+rVV10": {"on_each_member's_sign": {"agree": 2, "disagree": 0}, "on_each_pair's_order": {"agree": 1, "disagree": 0}, "mean_difference": 0.06, "mean_absolute_difference_as_percent_of_the_mean_size": 15.2, "mean_absolute_difference_in_changes_between_members_as_percent_of_their_mean_size": 12.1}, "rev-vdW-DF2 against r²SCAN+rVV10": {"on_each_member's_sign": {"agree": 2, "disagree": 0}, "on_each_pair's_order": {"agree": 1, "disagree": 0}, "mean_difference": 0.04, "mean_absolute_difference_as_percent_of_the_mean_size": 10.1, "mean_absolute_difference_in_changes_between_members_as_percent_of_their_mean_size": 6.1}, "RPBE against r²SCAN+rVV10": {"on_each_member's_sign": {"agree": 1, "disagree": 0, "too_close_to_tell": 1}, "on_each_pair's_order": {"agree": 1, "disagree": 0}, "mean_difference": 0.3, "mean_absolute_difference_as_percent_of_the_mean_size": 75.9, "mean_absolute_difference_in_changes_between_members_as_percent_of_their_mean_size": 30.3}, "ωB97M-V on a cluster against r²SCAN+rVV10": {"on_each_member's_sign": {"agree": 2, "disagree": 0}, "on_each_pair's_order": {"agree": 1, "disagree": 0}, "mean_difference": 0.05, "mean_absolute_difference_as_percent_of_the_mean_size": 12.7, "mean_absolute_difference_in_changes_between_members_as_percent_of_their_mean_size": 0.0}}}, {"quantity": "the reaction energy, in eV", "methods_and_checks": ["Plane-wave PAW DFT on slabs in VASP 6.6.1, with no zero-point terms. A learned potential proposed the structures, r²SCAN+rVV10 converged them, and any other method is a single point on those. Where 17 saddles from the same search were set against experiments, mostly for small molecules on silicon and metals, r²SCAN+rVV10's energy from the gas was off by 0.38 eV on average (70% of their mean size), and too low in 16. Against seven measured activation energies of eliminations from silanes, halodisilanes and germanes in the gas, r²SCAN+rVV10 with zero-point terms was off by 0.18 eV on average (8%), and missed our mark on the changes between like reactions (0.28 eV off, or about 100% of their mean size). On those molecules ωB97M-V (7%) and CCSD(T) (5%) met our marks. The highest step of one atom's removal didn't predict the measured activation energies of eight whole etches of Si and SiO₂, and missed our mark. Three of those, all by halogens or their atoms, had a stage for which no path to a stable product was found, and the other five were off by 0.8 eV on average (about 80%). These checks, and any counts of repeated searches, are from calculations in our DFT code, another code. The quickest 26 of 28 steps that were searched afresh in both codes had the same sort of outcome, though in one a search found only a part of the path. Their r²SCAN+rVV10 barriers and other energies differed by a mean 0.018 eV (under 2%), and by at most 0.05 eV but for two reaction energies (0.13 and 0.28 eV), whose searches probably found different products. The other 2 weren't compared. RPBE has no dispersion term, so can put a state that dispersion binds, as it does a large adsorbed molecule, far too high. The methods' agreement is therefore also counted without it. A value “on a cluster” is a hybrid's on the slab, corrected to the named method on a cluster that is cut from it, and so isn't independent of that hybrid's."], "members": [{"member": "F", "note": "Its own record lists a doubt.", "r²SCAN+rVV10": 0.09, "HSE06-D3(BJ)": 0.31, "rev-vdW-DF2": 0.19, "RPBE": 0.56, "ωB97M-V on a cluster": 0.19}, {"member": "H", "note": "Its own record lists a doubt. It's to the lowest product found. The path's own is +0.46 eV in r²SCAN+rVV10. ", "r²SCAN+rVV10": 0.27, "HSE06-D3(BJ)": 0.46, "rev-vdW-DF2": 0.32, "RPBE": 0.67}], "agreement": {"margin": 0.03, "all methods but RPBE and ωB97M-V on a cluster": {"on_each_member's_sign": {"agree": 2, "disagree": 0}, "on_each_pair's_order": {"agree": 1, "disagree": 0}}, "all methods": {"on_each_member's_sign": {"agree": 2, "disagree": 0}, "on_each_pair's_order": {"agree": 1, "disagree": 0}}, "HSE06-D3(BJ) against r²SCAN+rVV10": {"on_each_member's_sign": {"agree": 2, "disagree": 0}, "on_each_pair's_order": {"agree": 1, "disagree": 0}, "mean_difference": 0.205, "mean_absolute_difference_as_percent_of_the_mean_size": 113.9, "mean_absolute_difference_in_changes_between_members_as_percent_of_their_mean_size": 16.7}, "rev-vdW-DF2 against r²SCAN+rVV10": {"on_each_member's_sign": {"agree": 2, "disagree": 0}, "on_each_pair's_order": {"agree": 1, "disagree": 0}, "mean_difference": 0.075, "mean_absolute_difference_as_percent_of_the_mean_size": 41.7, "mean_absolute_difference_in_changes_between_members_as_percent_of_their_mean_size": 27.8}, "RPBE against r²SCAN+rVV10": {"on_each_member's_sign": {"agree": 2, "disagree": 0}, "on_each_pair's_order": {"agree": 1, "disagree": 0}, "mean_difference": 0.435, "mean_absolute_difference_as_percent_of_the_mean_size": 241.7, "mean_absolute_difference_in_changes_between_members_as_percent_of_their_mean_size": 38.9}}}]}